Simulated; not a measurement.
{"material": "amorphous SiO₂/largely crystalline HfO₂ with an oxide layer of 75% P and 25% Dy", "family": "dipole layers between amorphous silica and largely crystalline hafnia", "design": {"dopant": "Dy", "codopant": "P", "share": 75}, "added_cations_1e14_per_cm2": {"Dy": 1.81, "P": 5.44}, "method": "Learned potentials made this structure. NEP89 quenched the two films, and PET-MAD relaxed them, and then, with every mass set to 25 u, melted the middle of the stack at 5000 K, held it at 3200 K for 4.5 ps, cooled it to 1400 K in 9 ps and then to 100 K, and relaxed it. r²SCAN in our DFT code at 500 eV (PAW, Γ point, dipole correction) then relaxed it for up to 12 steps, towards 0.12 eV/Å. Atoms tagged 0 stayed where the potentials put them, and those tagged 2 moved as one body. The undoped stacks' and crystalline oxides' values were calculated beforehand in our DFT code, with the same PAW files. A threshold shift is the vacuum step of a blank, which is the same stack with a layer of HfO₂, less this stack's. The learned potential is poor for open 4f shells, so it melted Y in place of Dy, and only the DFT relaxation tells the two apart. There Dy is trivalent, with its 4f electrons held in the core, so their levels are left out of the gap. In trials with P alone, no chain of bonds joined the silica to the hafnia in 3 of 16 cells. The shift of such a cell is that of two separate faces with the oxide between them, and not of a bonded gate stack.", "check_against_measurements": "This method missed its check: for six elements, differences between mean shifts were 0.32 V off, where 0.25 was allowed and predicting no change gives 0.44. That supports a large change's direction, and not its size. The other quantities are unchecked. Measured with Dy alone, in other stacks: about −0.25 V from a 1 nm cap, of which an unknown share reached the interface (Van Elshocht et al., Journal of Vacuum Science and Technology B 27, 209, 2009). No measured shift was compared for P.", "limits": "There is no silicon channel, gate metal or fixed charge, and the layer was put at the interface by hand. The potentials have no explicit long-range electrostatics. PET-MAD's energies favour large dipoles more than r²SCAN's do, so it probably exaggerates differences between layers. The slab's free faces can set its gap. The melt's height is fixed by an assumed volume for each oxide, which the added thickness mostly repeats.", "note": "This is one small glass. Its step scatters from glass to glass by 0.6 to 1.2 V, depending on the layer, so only the mean of many is a prediction. A state's shares are as our DFT code divides it among the atoms, and another division would give other shares.", "caution": "Some of these results are doubtful; see the notes after them.", "zero_of_the_shifts": "The blank only adds HfO₂ to HfO₂, which should shift nothing, yet its vacuum step lies 0.26 ± 0.05 V from that of the stack with no layer, for an unknown cause. So the zero of these shifts is unsure by about that much, and those from the blank were mostly more negative than the measured ones.", "threshold_shift_of_all_cells_V": {"mean": -0.463, "standard_error": 0.103, "cells": 126, "mean_from_the_stack_with_no_layer": -0.189}, "r2SCAN": {"vacuum_step_hafnia_less_silica_eV": -1.499, "slab_gap_eV": 3.817, "highest_filled_state_shares": {"O": 0.95, "Si": 0.04, "Hf": 0.0, "Dy": 0.01, "P": 0.0}, "lowest_empty_state_shares": {"O": 0.47, "Si": 0.0, "Hf": 0.53, "Dy": 0.0, "P": 0.0}, "threshold_shift_V": 0.472, "largest_force_left_eV_per_angstrom": 0.757, "dopants": {"Dy": {"effective_coordination_number": 5.63, "oxygen_bond_angstrom": 2.244, "share_of_its_oxygens_on_Si": 0.17, "share_of_its_oxygens_on_Hf": 0.5}, "P": {"effective_coordination_number": 3.92, "oxygen_bond_angstrom": 1.534, "share_of_its_oxygens_on_Si": 0.22, "share_of_its_oxygens_on_Hf": 0.57}}, "Si_O_Si_bridges": 43, "oxygens_on_one_Si": 10, "O_O_bonds": 0}, "structure_from_the_learned_potentials": {"cell_angstrom": [10.5, 10.5, 30.0], "elements": "O Si O Si O O O O O O Si O Si O O O O Si O Si O O O Si O O Si O O O O Si Si Si O O Si O Si O O O O O O O Si Si Si O Si O Si Si O Si O O O O Si O Si Si O O O O O O Si O O Hf O O O O O O O Hf O O Hf O O Hf Hf Hf Hf O O O O O Hf O O O O O Hf O Hf Hf Hf O Hf O Hf Hf O O O Hf O Hf Hf O O O O Hf O O O O O O Hf O O Hf O O Hf O O Hf Hf O O O Dy O O P O P P O O O O O O O O O O P O O O O P O P Dy", "tags": "10001100010110110101101110011001111100011100111000100111100001000000010011211212221112221112221121211221212112211211211221221222211222112112221111111111111111111111111111", "positions_angstrom": [[3.036, 3.165, 12.256], [8.499, 0.38, 6.443], [6.005, 5.307, 8.036], [9.253, 5.872, 6.978], [1.648, 2.884, 16.78], [6.927, 4.503, 10.033], [2.183, 1.842, 8.224], [8.112, 10.235, 7.886], [0.698, 2.908, 6.304], [6.126, 8.851, 9.072], [9.8, 2.844, 7.151], [0.889, 3.292, 10.305], [0.949, 1.91, 9.379], [5.594, 0.103, 7.417], [5.502, 3.824, 12.724], [9.186, 10.136, 11.614], [1.512, 9.627, 7.893], [5.778, 0.279, 11.348], [10.091, 1.973, 8.487], [9.648, 7.105, 9.742], [4.613, 3.602, 10.066], [7.318, 10.379, 5.431], [6.56, 0.742, 9.947], [6.955, 5.972, 10.773], [6.79, 10.484, 12.541], [7.854, 5.862, 6.146], [1.434, 7.113, 6.129], [10.409, 8.504, 10.036], [3.329, 8.181, 9.693], [1.994, 0.681, 5.864], [9.397, 4.352, 7.517], [9.154, 7.687, 14.721], [0.191, 9.782, 11.079], [4.554, 3.086, 11.666], [0.109, 8.184, 15.018], [4.816, 1.499, 11.658], [5.011, 2.874, 6.228], [5.503, 6.865, 5.928], [4.252, 7.87, 5.936], [4.899, 9.434, 11.216], [1.13, 9.431, 12.293], [0.182, 5.877, 10.045], [9.069, 6.907, 8.242], [4.816, 9.271, 5.22], [1.477, 5.132, 12.229], [5.574, 6.835, 10.608], [2.436, 4.294, 13.253], [2.5, 8.381, 8.284], [2.096, 2.129, 6.62], [8.59, 2.023, 6.421], [4.961, 8.288, 10.083], [5.71, 4.23, 5.647], [5.738, 3.947, 8.912], [0.459, 4.67, 11.068], [8.258, 6.922, 10.561], [8.306, 10.168, 12.971], [9.502, 4.551, 11.896], [1.685, 7.072, 7.748], [0.053, 6.23, 6.01], [9.991, 10.393, 6.137], [1.025, 9.971, 6.363], [3.212, 7.227, 16.155], [6.66, 10.376, 8.599], [6.28, 5.552, 6.434], [3.852, 8.416, 7.403], [5.303, 1.534, 5.346], [3.381, 3.003, 6.194], [5.571, 2.79, 7.773], [1.128, 8.597, 5.534], [0.834, 0.578, 10.271], [5.718, 0.02, 5.794], [2.946, 6.941, 5.443], [0.995, 0.085, 21.077], [8.136, 2.256, 15.15], [6.479, 9.178, 22.96], [3.62, 8.647, 14.144], [6.87, 0.482, 18.664], [6.477, 3.932, 22.961], [4.003, 6.661, 19.084], [8.23, 3.606, 24.772], [8.229, 8.857, 24.773], [4.727, 5.046, 23.255], [7.249, 7.615, 20.222], [2.469, 8.432, 20.434], [5.522, 4.674, 14.579], [9.978, 9.18, 22.957], [1.236, 1.163, 24.72], [8.228, 10.294, 23.247], [5.887, 6.234, 19.785], [3.657, 3.385, 20.71], [2.925, 10.299, 20.293], [9.981, 1.205, 22.766], [4.73, 1.163, 24.719], [2.975, 3.933, 22.962], [3.595, 3.933, 18.75], [7.908, 2.553, 17.807], [4.729, 10.293, 23.248], [4.743, 5.044, 21.143], [1.226, 3.603, 24.78], [0.057, 7.13, 19.922], [1.646, 5.547, 18.202], [6.478, 6.456, 22.77], [2.978, 7.709, 24.351], [5.183, 2.279, 20.129], [2.978, 2.456, 24.347], [3.481, 5.736, 17.403], [9.978, 2.459, 24.348], [8.131, 0.562, 16.448], [9.826, 1.182, 20.605], [1.224, 8.856, 24.774], [1.228, 5.044, 23.254], [8.382, 4.013, 19.406], [4.514, 1.045, 16.839], [2.981, 1.21, 22.76], [1.826, 4.699, 20.78], [1.978, 6.596, 20.026], [4.724, 3.604, 24.775], [8.998, 7.265, 20.984], [6.496, 0.889, 20.652], [9.981, 3.928, 22.961], [8.221, 1.166, 24.717], [4.843, 9.077, 16.326], [1.234, 6.416, 24.724], [1.227, 10.296, 23.246], [8.427, 5.323, 21.003], [2.983, 6.459, 22.767], [2.977, 9.184, 22.965], [9.978, 6.455, 22.77], [8.23, 6.415, 24.725], [8.356, 7.329, 16.145], [1.515, 3.473, 18.688], [6.476, 1.206, 22.761], [4.729, 8.853, 24.773], [6.479, 7.707, 24.352], [6.24, 2.824, 15.37], [8.02, 2.354, 20.596], [9.978, 7.712, 24.349], [1.14, 1.267, 14.837], [4.769, 10.322, 21.138], [6.476, 2.458, 24.345], [8.23, 5.045, 23.252], [4.728, 6.413, 24.729], [9.387, 0.6, 18.665], [4.554, 4.456, 16.395], [1.593, 9.583, 14.373], [3.575, 5.065, 14.038], [8.332, 10.345, 21.137], [3.856, 10.192, 16.996], [5.386, 6.944, 14.935], [8.116, 0.978, 17.898], [4.296, 7.94, 15.279], [8.656, 5.507, 17.92], [10.254, 3.047, 19.541], [2.509, 10.034, 16.379], [8.726, 0.938, 13.866], [7.175, 5.169, 15.915], [6.455, 4.458, 19.093], [8.333, 8.754, 13.805], [8.175, 3.907, 13.844], [6.459, 6.738, 17.763], [7.266, 5.669, 12.407], [0.914, 2.618, 15.418], [9.224, 6.222, 13.834], [9.95, 2.937, 15.75], [2.35, 1.977, 19.82], [3.757, 9.917, 18.516], [8.578, 5.084, 13.017], [1.388, 3.706, 14.402], [7.638, 6.177, 16.946], [5.455, 2.853, 17.581]]}, "structure_after_r2SCAN": {"cell_angstrom": [10.5, 10.5, 30.0], "elements": "O Si O Si O O O O O O Si O Si O O O O Si O Si O O O Si O O Si O O O O Si Si Si O O Si O Si O O O O O O O Si Si Si O Si O Si Si O Si O O O O Si O Si Si O O O O O O Si O O Hf O O O O O O O Hf O O Hf O O Hf Hf Hf Hf O O O O O Hf O O O O O Hf O Hf Hf Hf O Hf O Hf Hf O O O Hf O Hf Hf O O O O Hf O O O O O O Hf O O Hf O O Hf O O Hf Hf O O O Dy O O P O P P O O O O O O O O O O P O O O O P O P Dy", "tags": "10001100010110110101101110011001111100011100111000100111100001000000010011211212221112221112221121211221212112211211211221221222211222112112221111111111111111111111111111", "positions_angstrom": [[2.984, 3.109, 12.148], [8.499, 0.38, 6.443], [6.005, 5.307, 8.036], [9.253, 5.872, 6.978], [1.935, 2.892, 16.278], [6.902, 4.479, 10.043], [2.183, 1.842, 8.224], [8.112, 10.235, 7.886], [0.698, 2.908, 6.304], [6.14, 8.844, 9.078], [9.8, 2.844, 7.151], [0.976, 3.329, 10.222], [0.962, 1.924, 9.354], [5.594, 0.103, 7.417], [5.353, 4.008, 12.546], [9.15, 10.092, 11.441], [1.512, 9.627, 7.893], [5.806, 0.282, 11.351], [10.091, 1.973, 8.487], [9.668, 7.102, 9.714], [4.555, 3.584, 9.989], [7.318, 10.379, 5.431], [6.56, 0.745, 9.945], [6.986, 5.941, 10.799], [6.813, 10.378, 12.525], [7.854, 5.862, 6.146], [1.434, 7.113, 6.129], [10.403, 8.517, 9.896], [3.345, 8.143, 9.684], [1.994, 0.681, 5.864], [9.397, 4.352, 7.517], [9.308, 7.597, 14.538], [0.166, 9.771, 10.945], [4.5, 3.085, 11.569], [0.269, 8.051, 14.857], [4.914, 1.544, 11.727], [5.011, 2.874, 6.228], [5.503, 6.865, 5.928], [4.252, 7.87, 5.936], [4.864, 9.488, 11.161], [1.101, 9.327, 12.12], [0.266, 5.924, 9.958], [9.069, 6.907, 8.242], [4.816, 9.271, 5.22], [1.59, 5.217, 12.108], [5.63, 6.854, 10.661], [2.334, 4.195, 13.144], [2.5, 8.381, 8.284], [2.096, 2.129, 6.62], [8.59, 2.023, 6.421], [4.972, 8.284, 10.088], [5.71, 4.23, 5.647], [5.738, 3.947, 8.912], [0.555, 4.712, 10.957], [8.314, 6.864, 10.586], [8.366, 10.103, 12.85], [9.593, 4.524, 11.721], [1.685, 7.072, 7.748], [0.053, 6.23, 6.01], [9.991, 10.393, 6.137], [1.025, 9.971, 6.363], [3.112, 7.05, 15.755], [6.66, 10.376, 8.599], [6.28, 5.552, 6.434], [3.852, 8.416, 7.403], [5.303, 1.534, 5.346], [3.381, 3.003, 6.194], [5.571, 2.79, 7.773], [1.128, 8.597, 5.534], [0.838, 0.599, 10.244], [5.718, 0.02, 5.794], [2.946, 6.941, 5.443], [0.961, -0.261, 20.678], [8.196, 2.13, 15.004], [6.469, 8.885, 22.547], [3.669, 8.547, 13.854], [6.83, 0.203, 18.269], [6.467, 3.638, 22.549], [3.793, 6.244, 18.379], [8.22, 3.312, 24.36], [8.219, 8.564, 24.36], [4.717, 4.752, 22.842], [7.105, 7.183, 19.844], [2.494, 8.104, 19.896], [5.596, 4.596, 14.449], [9.968, 8.886, 22.544], [1.226, 0.87, 24.307], [8.218, 10.001, 22.834], [5.687, 5.948, 19.171], [3.592, 3.122, 20.284], [2.902, 9.986, 19.936], [9.971, 0.912, 22.353], [4.72, 0.87, 24.306], [2.966, 3.639, 22.549], [3.489, 3.592, 18.328], [7.905, 2.254, 17.386], [4.72, 10.0, 22.835], [4.686, 4.782, 20.677], [1.216, 3.31, 24.367], [-0.031, 6.886, 19.523], [1.423, 5.173, 17.721], [6.468, 6.162, 22.357], [2.968, 7.416, 23.939], [5.149, 2.011, 19.711], [2.968, 2.163, 23.934], [3.148, 5.29, 16.646], [9.969, 2.166, 23.935], [8.076, 0.253, 16.052], [9.809, 0.864, 20.198], [1.214, 8.563, 24.361], [1.218, 4.751, 22.842], [8.364, 3.73, 19.05], [4.588, 0.826, 16.408], [2.971, 0.916, 22.347], [1.789, 4.428, 20.301], [1.898, 6.292, 19.432], [4.714, 3.31, 24.363], [8.891, 6.934, 20.568], [6.454, 0.61, 20.251], [9.972, 3.635, 22.548], [8.211, 0.873, 24.304], [4.83, 8.827, 16.068], [1.224, 6.123, 24.311], [1.217, 10.002, 22.834], [8.486, 4.976, 20.629], [2.973, 6.166, 22.355], [2.967, 8.89, 22.552], [9.968, 6.162, 22.357], [8.22, 6.122, 24.312], [8.521, 7.229, 15.953], [1.44, 3.149, 18.283], [6.467, 0.913, 22.348], [4.72, 8.56, 24.36], [6.469, 7.414, 23.939], [6.305, 2.734, 15.076], [7.981, 2.051, 20.175], [9.969, 7.418, 23.936], [1.262, 1.156, 14.51], [4.76, 10.026, 20.757], [6.466, 2.165, 23.932], [8.22, 4.752, 22.84], [4.719, 6.119, 24.316], [9.352, 0.282, 18.257], [4.816, 4.417, 16.319], [1.663, 9.476, 14.145], [3.356, 4.722, 14.277], [8.299, 10.05, 20.728], [3.919, 10.013, 16.699], [5.33, 6.758, 14.622], [8.08, 0.657, 17.5], [4.259, 7.765, 14.99], [8.681, 5.24, 17.561], [10.206, 2.714, 19.159], [2.529, 9.872, 16.176], [8.866, 0.894, 13.675], [7.343, 5.136, 15.453], [6.451, 4.194, 18.697], [8.483, 8.669, 13.639], [8.476, 3.735, 13.699], [6.535, 6.562, 17.348], [7.36, 5.536, 12.409], [0.957, 2.471, 15.124], [9.403, 6.129, 13.678], [10.077, 2.61, 15.767], [2.266, 1.66, 19.44], [3.906, 9.814, 18.222], [8.731, 4.977, 12.916], [1.072, 3.566, 14.016], [7.751, 6.033, 16.609], [5.425, 2.602, 17.331]]}, "notes_on_the_results": {"known_limit": "Where our DFT code holds a lanthanide's 4f shell in the core, it uses pslibrary's PAW files with an added f projector. That projector was set by agreement with VASP, so a repeat in VASP isn't wholly independent. "}, "run_times": ["melt and quench of 2 cells with the learned potential PET-MAD, 64 runs (170 atoms): 3,767 to 6,128 s each on 4 vCPUs (AMD EPYC).", "r²SCAN relaxation in our DFT code, 128 runs (170 atoms): 126 to 942 s each on 16 vCPUs (AMD EPYC, Intel Xeon).", "HSE06 single point in our DFT code, 4 runs (170 atoms): 458 to 932 s each on 16 vCPUs (AMD EPYC, Intel Xeon)."]}